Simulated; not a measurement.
{"formula": "Ti6GaSb", "space_group": "Amm2", "property": "Bader charges", "method": {"name": "r²SCAN, with Bader's analysis of the density", "program": "our DFT code", "known_error": "In our tests on over 100 crystals, our DFT code's and VASP's mean charges of an element differed by 0.01 e in the median, and by about 0.3 e at most, in perchlorates, where our DFT code's match a calculation with all the electrons."}, "notes": ["Sites are numbered by element in the order of the structure's list, and are given only where an element's atoms differ by 0.05 e or more.", "A Bader charge is not an oxidation state: in a salt it's usually smaller, and in an alloy it also counts how the atoms share the space.", "Our own script averages the atoms' charges, and gives any maximum of the density on a bond between two like atoms of a non-metal or metalloid to those atoms.", "Electrons between the atoms, as in an electride, count as an atom's unless the density has a maximum there.", "The values leave out spin–orbit coupling.", "The remaining notes are on the crystal's structure and ground state.", "r²SCAN can give a metal moments that are too large, or that the real one lacks, and can choose the wrong order."], "values": {"mean_charges_e": {"Ti": 0.57, "Ga": -1.57, "Sb": -1.85}, "charges_of_unlike_sites_e": {"Ti1": 0.65, "Ti2": 0.7, "Ti3": 0.47, "Ti4": 0.56}, "mean_basin_volumes_Å3": {"Ti": 14.1, "Ga": 23.3, "Sb": 28.4}}, "structure": {"cell": {"a": 4.672, "b": 6.155, "c": 9.501}, "sites": [["Ti", "2a", 0, 0, 0], ["Ti", "2b", 0.5, 0, 0.261], ["Ti", "4d", 0, 0.2333, 0.7239], ["Ti", "4e", 0.5, 0.2231, 0.5359], ["Ga", "2a", 0, 0, 0.4593], ["Sb", "2b", 0.5, 0, 0.8017]], "relaxed_in": "r²SCAN", "starting_structure": "a calculated one from the Alexandria database"}, "ground_state": {"method": "r²SCAN", "program": "our DFT code", "energy_above_hull_meV_per_atom": 14, "magnetic_order": "antiferromagnetic"}, "run_times": {"this_property": ["Our DFT code, r²SCAN single point with Bader charges (16 atoms, 336 k-points, spin-polarised): 3.2 min on 16 vCPUs (AMD EPYC)."]}}